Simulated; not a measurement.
{"formula": "Bi2CuO4", "space_group": "I4cm", "property": "infrared spectrum", "method": {"name": "r²SCAN, from the harmonic vibrations at Γ and the Born charges, with those charges from Berry phases, and with the electronic permittivity in HSE06", "program": "dft", "known_error": "In our tests of r²SCAN on 200 measured infrared and Raman lines of 41 crystals, half of the frequencies were within 1.6% and nine in ten within 7%, soft ones worst, but no intensity was compared with a measurement; none of those tests was on a magnet."}, "notes": ["In our tests HSE06's electronic permittivity was 5% below the measured one in MnO, and 7 to 25% below PBEsol+U's in four oxides.", "By symmetry, the optical modes are 4B1 + 5B2, seen in Raman spectra alone; 5A1 + 10E, seen in both Raman and infrared spectra; and 5A2, seen in neither.", "Only a few kinds of bond are examined in naming a mode's motion, so it may also stretch others.", "The lines are at their harmonic, transverse frequencies. Stability away from Γ wasn't calculated. Intensities are areas, averaged over directions and for a mole of the formula as it's written. A relative one has the largest as 100, and is null where symmetry forbids the line. Brackets give the direction of the field that is absorbed. Only the main shares of the kinetic energy are given.", "r²SCAN can greatly overstate the polar distortion of a salt of Pb or Bi, and the frequencies and the static permittivity may then be well off.", "The values leave out spin–orbit coupling.", "The remaining notes are on the crystal's structure and ground state.", "A real form can lie above another if it is made at high pressure or temperature. DFT can also misrank two forms, as r²SCAN puts rutile above anatase, and hcp Co above bcc.", "r²SCAN binds monovalent Cu in oxides too weakly against divalent Cu and the metal, by about 0.1 eV for each Cu atom in our test against measurement. So it makes Cu₂O unstable against CuO and Cu, though the real one is stable.", "r²SCAN can choose the wrong magnetic order, or give one to a crystal that really has none."], "caution": "Some of these results are doubtful; see the notes after them.", "structure": {"cell": {"a": 8.858, "c": 5.532}, "sites": [["Bi", "8c", 0.1696, 0.6696, 0], ["Cu", "4a", 0, 0, 0.2046], ["O", "16d", 0.1119, 0.1861, 0.1893]], "relaxed_in": "r²SCAN", "starting_structure": "a calculated one from the Alexandria database"}, "values": {"infrared_active_lines": 15, "strongest_line_cm-1": 486, "its_intensity_km_per_mol": 1999, "total_intensity_km_per_mol": 5015, "highest_polar_longitudinal_frequency_cm-1": 644, "lines": [{"frequency_cm-1": 49, "symmetry": "A2", "relative_intensity": null, "raman_active": false, "kinetic_energy": "Bi 94%"}, {"frequency_cm-1": 57, "symmetry": "B2", "relative_intensity": null, "raman_active": true, "kinetic_energy": "Bi 90%"}, {"frequency_cm-1": 76, "symmetry": "B1", "relative_intensity": null, "raman_active": true, "kinetic_energy": "Bi 99%"}, {"frequency_cm-1": 84, "symmetry": "E (⊥ c)", "relative_intensity": 0, "raman_active": true, "kinetic_energy": "Bi 80%, O 17%"}, {"frequency_cm-1": 111, "symmetry": "A1 (∥ c)", "relative_intensity": 4, "raman_active": true, "kinetic_energy": "Bi 46%, Cu 33%, O 22%"}, {"frequency_cm-1": 122, "symmetry": "E (⊥ c)", "relative_intensity": 2, "raman_active": true, "kinetic_energy": "O 57%, Bi 24%, Cu 18%"}, {"frequency_cm-1": 138, "symmetry": "B2", "relative_intensity": null, "raman_active": true, "kinetic_energy": "Bi 93%"}, {"frequency_cm-1": 149, "symmetry": "A1 (∥ c)", "relative_intensity": 0, "raman_active": true, "kinetic_energy": "Bi 55%, Cu 42%"}, {"frequency_cm-1": 149, "symmetry": "E (⊥ c)", "relative_intensity": 0, "raman_active": true, "kinetic_energy": "Bi 77%, O 17%"}, {"frequency_cm-1": 168, "symmetry": "A2", "relative_intensity": null, "raman_active": false, "kinetic_energy": "Cu 92%", "motion": "shifts CuO₄ groups"}, {"frequency_cm-1": 222, "symmetry": "A1 (∥ c)", "relative_intensity": 2, "raman_active": true, "kinetic_energy": "O 74%, Bi 16%"}, {"frequency_cm-1": 225, "symmetry": "E (⊥ c)", "relative_intensity": 8, "raman_active": true, "kinetic_energy": "Cu 60%, O 23%, Bi 17%", "motion": "shifts CuO₄ groups"}, {"frequency_cm-1": 250, "symmetry": "A2", "relative_intensity": null, "raman_active": false, "kinetic_energy": "O 92%", "motion": "turns CuO₄ groups"}, {"frequency_cm-1": 261, "symmetry": "E (⊥ c)", "relative_intensity": 13, "raman_active": true, "kinetic_energy": "Cu 58%, O 28%"}, {"frequency_cm-1": 275, "symmetry": "B2", "relative_intensity": null, "raman_active": true, "kinetic_energy": "O 87%", "motion": "bends CuO₄ groups"}, {"frequency_cm-1": 300, "symmetry": "B1", "relative_intensity": null, "raman_active": true, "kinetic_energy": "O 100%", "motion": "bends CuO₄ groups"}, {"frequency_cm-1": 355, "symmetry": "E (⊥ c)", "relative_intensity": 20, "raman_active": true, "kinetic_energy": "O 77%, Cu 18%"}, {"frequency_cm-1": 356, "symmetry": "A1 (∥ c)", "relative_intensity": 80, "raman_active": true, "kinetic_energy": "O 90%", "motion": "stretches Bi–O"}, {"frequency_cm-1": 400, "symmetry": "B2", "relative_intensity": null, "raman_active": true, "kinetic_energy": "O 97%", "motion": "bends CuO₄ groups"}, {"frequency_cm-1": 400, "symmetry": "B1", "relative_intensity": null, "raman_active": true, "kinetic_energy": "O 100%", "motion": "bends CuO₄ groups"}, {"frequency_cm-1": 441, "symmetry": "B1", "relative_intensity": null, "raman_active": true, "kinetic_energy": "O 99%", "motion": "bends CuO₄ groups"}, {"frequency_cm-1": 442, "symmetry": "E (⊥ c)", "relative_intensity": 19, "raman_active": true, "kinetic_energy": "O 96%", "motion": "bends CuO₄ groups"}, {"frequency_cm-1": 445, "symmetry": "A2", "relative_intensity": null, "raman_active": false, "kinetic_energy": "O 97%", "motion": "stretches Bi–O"}, {"frequency_cm-1": 486, "symmetry": "E (⊥ c)", "relative_intensity": 100, "raman_active": true, "kinetic_energy": "O 84%", "motion": "stretches Cu–O antisymmetrically"}, {"frequency_cm-1": 509, "symmetry": "A2", "relative_intensity": null, "raman_active": false, "kinetic_energy": "O 100%", "motion": "stretches Cu–O symmetrically"}, {"frequency_cm-1": 533, "symmetry": "E (⊥ c)", "relative_intensity": 0, "raman_active": true, "kinetic_energy": "O 96%", "motion": "stretches Bi–O"}, {"frequency_cm-1": 583, "symmetry": "B2", "relative_intensity": null, "raman_active": true, "kinetic_energy": "O 99%", "motion": "stretches Cu–O antisymmetrically"}, {"frequency_cm-1": 612, "symmetry": "E (⊥ c)", "relative_intensity": 0, "raman_active": true, "kinetic_energy": "O 93%", "motion": "stretches Cu–O antisymmetrically"}, {"frequency_cm-1": 640, "symmetry": "A1 (∥ c)", "relative_intensity": 1, "raman_active": true, "kinetic_energy": "O 100%", "motion": "stretches Cu–O symmetrically"}]}, "ground_state": {"method": "r²SCAN", "program": "dft", "energy_above_hull_meV_per_atom": 88, "magnetic_order": "antiferromagnetic"}, "notes_on_the_results": {"notes": ["The second strongest line, at 356 cm⁻¹, is 80% as strong as the strongest, so a small error could make them change places.", "The Born charges, as means over directions and each element's atoms, are 3.68 for Bi, 1.96 for Cu and −2.33 for O. A line's dipole needn't follow from the mean Born charges, since their principal values run from 2.21 to 4.44 for Bi, from 0.86 to 2.52 for Cu and from −2.96 to −1.33 for O.", "The remaining notes are on the crystal's structure and ground state.", "The crystal lies 88 meV per atom above another structure of this formula, a measured one (COD 1006031) in space group P4/ncc.", "Without a U, the gap in r²SCAN of a compound with moments on an open d shell can be several times too narrow."]}, "run_times": {"this_property": ["r²SCAN finite-difference Γ-point phonons with their ground state (14 atoms, 96 k-points, spin-polarised): 5.6 min on 16 vCPUs (Intel Xeon).", "r²SCAN single point with Berry-phase polarisation, 14 runs (14 atoms, 7×7×7 k-mesh, spin-polarised): 21 to 99 s each on 16 vCPUs (Intel Xeon), summing to 16 min.", "HSE06 single point (14 atoms, 45 k-points, spin-polarised): 24 s on 16 vCPUs (AMD EPYC).", "HSE06 DFPT permittivity and Born charges with their ground state (14 atoms, 45 k-points, further k-points of its own for the field's response, spin-polarised): 4.7 min on 32 vCPUs (Intel Xeon).", "Together these used 8.3 vCPU-hours."]}}